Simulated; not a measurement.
{"formula": "AgGaS2", "space_group": "I-42d", "property": "core-level binding energy in X-ray photoemission", "of": {"line": "Ag 3d5/2"}, "method": {"name": "HSE06 without the valence electrons' spin–orbit coupling, with a core electron taken out of one atom in a supercell of 64 atoms, and the valence electrons relaxed (ΔSCF)", "program": "dft", "known_error": "In our tests without moments, this calculation in HSE06 put 15 measured lines of elements past Ti too low by 0.4 to 2.8 eV, so only differences between one element's crystals should be set against measurements."}, "notes": ["The hole leaves the supercell charged. The DFT code adds 0.30 eV for its periodic images, with the electrons' permittivity of 6.0 to 6.3 that it gives in r²SCAN.", "Counted from the valence band's top, an energy tells as much of that top as of the atom's charge, and a spectrum that is counted from the Fermi level would lie higher.", "The energies are the calculation's own, with no measured line to set their scale. In the supercell, the DFT code's search for a lower state of the electrons was off. Satellites, vibrations and surfaces are left out.", "The remaining notes are on the crystal's structure and ground state.", "r²SCAN puts Cu's and Ag's filled d levels too high, so such a compound's gap is typically 0.6 to 1.1 eV too narrow, and can close."], "values": {"binding_energy_from_the_valence_band_top_eV": 364.81, "counted_from": "the valence band's top"}, "structure": {"cell": {"a": 5.756, "c": 10.392}, "sites": [["Ag", "4a", 0, 0, 0], ["Ga", "4b", 0, 0, 0.5], ["S", "8d", 0.2893, 0.25, 0.125]], "relaxed_in": "r²SCAN", "starting_structure": "a calculated one from the Materials Project"}, "ground_state": {"method": "r²SCAN", "program": "dft", "energy_above_hull_meV_per_atom": 0, "magnetic_order": "none"}, "notes_on_the_results": {"notes": ["The same calculation in plain r²SCAN gives 367.52 eV. Part of that difference is the core's own, and alike in all of the element's crystals.", "The remaining notes are on the crystal's structure and ground state.", "The crystal's relaxation began in space group Cc with 8 atoms in the primitive cell, and ended within 0.03 Å of the higher symmetry of space group I-42d."]}, "run_times": {"this_property": ["HSE06 single point (8 atoms, 72 k-points): 44 s on 16 vCPUs (AMD EPYC).", "r²SCAN DFPT permittivity and Born charges with their ground state (8 atoms, 5×5×5 k-mesh, 6×6×6 k-mesh for the field's response in a reduced basis): 55 s on 16 vCPUs (AMD EPYC).", "pydefect, image-charge correction: 1 s on 4 vCPUs (Intel Xeon).", "HSE06 ΔSCF core-level binding energy from a ground state and a spin-polarised core-hole run (64 atoms, 9 k-points): 72 min on 32 vCPUs (Intel Xeon).", "r²SCAN single point (8 atoms, 72 k-points): 5 s on 4 vCPUs (AMD EPYC).", "r²SCAN ΔSCF core-level binding energy from a ground state and a spin-polarised core-hole run (64 atoms, 9 k-points): 1.8 min on 16 vCPUs (AMD EPYC).", "Together these used 39 vCPU-hours."]}}